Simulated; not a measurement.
{"formula": "Ho4CoCd", "space_group": "F-43m", "property": "optical response and colour of a metal", "method": {"name": "r²SCAN", "program": "our DFT code", "known_error": "In our tests on 21 metals, its reflectance near 633 nm missed the measured one by 4 percentage points in the median, but by 19 to 28 in copper, TiN and AuAl₂, and in an earlier test by 38 in VN."}, "notes": ["The spectrum is that of independent particles, without local fields or spin–orbit coupling. The free electrons' damping isn't calculated, but taken as 0.1 eV. The transitions between bands are smeared by 0.1 eV, and their lifetimes, which would smooth peaks and dips, are left out.", "A reflectance is a flat surface's at normal incidence, and the colour is that of its mirror reflection in daylight. They and ε are means over polarisations. The film is free-standing and has that mean ε, and the sunlight is AM1.5G. The sphere is far smaller than the wavelength, and a value for a range is a mean over photon energy. The dip is the lowest clear local minimum from 390 to 750 nm, and its place is only rough.", "The 4f electrons of Ho are held in the core, so every transition from or to them is missing.", "The lowest plasmon is taken as the first energy at which ε₁ rises through zero with an ε₂ under 2, or under 5 if that zero is sharp. The strongest peak of energy loss can lie far higher. Over 8 eV ε₁ often grazes zero, so the plasmon can be many eV wide, and another zero could have counted. Its energy hasn't been tested against measurement.", "The remaining notes are on the crystal's structure and ground state.", "Ho is calculated as trivalent, with its 4f electrons held in the core, so their moment and levels are left out. Its PAW file is pslibrary's, regenerated with an added f projector that was set by agreement with VASP."], "values": {"unscreened_plasma_energy_of_free_electrons_eV": 1.71, "lowest_plasmon_eV": 12.41, "interband_onset_eV": null, "reflectance_percent": {"450 nm": 60, "550 nm": 53, "633 nm": 52, "650 nm": 54}, "permittivity_at_633_nm": {"ε1": -0.18, "ε2": 18}, "dip_in_reflectance": {"wavelength_nm": 610, "reflectance_percent": 51}, "interband_ε2": {"0.5 eV": 75, "0.75 eV": 46, "1 eV": 38, "1.25 eV": 33, "1.5 eV": 26, "2 eV": 18, "3 eV": 13, "5 eV": 4.8}, "plasmonic_quality_−ε1/ε2_at_633_nm": 0.01, "colour_CIELAB": {"L*": 78, "a*": 0, "b*": -6, "C*": 6}, "sunlight_absorbed_by_an_opaque_piece_percent": 41, "daylight_through_a_10_nm_film_percent": 22, "absorption_of_a_small_sphere_in_water_um2_per_um3": {"400 to 700 nm": 15, "700 to 1350 nm": 5.1}, "mean_interband_ε2_from_800_to_2500_nm": 40}, "structure": {"cell": {"a": 13.267}, "sites": [["Ho", "16e", 0.0963, 0.0963, 0.0963], ["Ho", "24f", 0.311, 0, 0], ["Ho", "24g", 0.5615, 0.25, 0.25], ["Co", "16e", 0.8905, 0.8905, 0.8905], ["Cd", "16e", 0.3299, 0.3299, 0.3299]], "relaxed_in": "r²SCAN", "starting_structure": "a calculated one from the Materials Project"}, "ground_state": {"method": "r²SCAN", "program": "our DFT code", "energy_above_hull_meV_per_atom": 0, "magnetic_order_without_4f_moments": "none"}, "notes_on_the_results": {"notes": ["The mean ε₁ first rises through zero at 0.79 eV, but with an ε₂ of 44 that is too damped to count as a plasmon. The lowest zero that is sharp, or has little loss, is the plasmon at 12.41 eV.", "Up to 8 eV, the mean ε₂ of the transitions between bands has a local peak of 6.5 at 6.0 eV. It is already over 1 at 0.3 eV, the lowest energy that is looked at, so no onset is given. A clear window, in which it stays under 1 just above the plasmon, is looked for only where the plasmon lies under 5 eV.", "The absorption of a small sphere of it in water has no strong, clear peak between 0.5 and 5 eV, but rises to 104 μm² per μm³ by 5 eV. The sphere's plasmon needs ε₁ near −3.5 and a small ε₂."]}, "run_times": {"this_property": ["Our DFT code, r²SCAN single point with independent-particle optics (24 atoms, 5×5×5 k-mesh, 426 bands, k·p interpolation between the k-points): 5.0 min on 4 vCPUs (AMD EPYC)."]}}